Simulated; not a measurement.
{"formula": "TmNpO4", "space_group": "R-3m", "property": "band gap", "method": {"name": "HSE06, without phonons or spin–orbit coupling", "program": "our DFT code", "known_error": "We have no test on such magnets, and in our tests on four magnetic dioxides of actinides HSE06 missed the measured gap by 0.3 eV on average."}, "notes": ["The least direct gap is taken within one spin.", "HSE06's band edges were sought on its k-mesh, at points where the ground state's bands lie at or near their edges, and where its own levels pointed to a narrower gap. So a place that symmetry doesn't fix is usually taken from those bands, and is only rough.", "Real 4f levels can lie within the gap, and absorb light below it.", "HSE06 with spin–orbit coupling isn't set up here for magnets.", "Spin–orbit coupling, which is left out, splits a partly filled f shell, and may change this gap markedly.", "Coordinates of k are in the reciprocal axes of the conventional cell.", "The remaining notes are on the crystal's structure and ground state.", "Tm is calculated as trivalent, with its 4f electrons held in the core, so their moment and levels are left out. Its PAW file is pslibrary's, regenerated with an added f projector that was set by agreement with VASP.", "Tm's empty 4f level may really lie below the conduction band, and narrow the gap.", "A partly filled 5f shell has several states in r²SCAN, and a calculation can end in one that is up to 0.1 eV per atom above the lowest, with another gap and another ranking of the magnetic orders.", "The ground state's moments on neptunium are the spins alone, without the orbital moments that spin–orbit coupling brings. The real moments on neptunium, and their order, may be quite different, or they may vanish.", "r²SCAN puts the filled 5f levels of neptunium too high and the empty ones too low, so the real gap may be much wider than r²SCAN's, as it was by 1.5 to 2 eV in our tests of three dioxides.", "r²SCAN can choose the wrong magnetic order, or give one to a crystal that really has none."], "caution": "The crystal's structure or ground state is in some doubt; see the notes after the results.", "structure": {"cell": {"a": 3.823, "c": 17.576}, "sites": [["Tm", "3a", 0, 0, 0], ["Np", "3b", 0, 0, 0.5], ["O", "6c", 0, 0, 0.1299], ["O", "6c", 0, 0, 0.3796]], "relaxed_in": "r²SCAN", "starting_structure": "a calculated one from the Alexandria database"}, "values": {"band_gap_eV": 2.56, "gap_type": "indirect", "valence_top_at": "Γ", "conduction_bottom_at": "zone-boundary point k = (0.5, 0, 0.5)", "least_direct_gap_eV": 2.87, "least_direct_gap_at": "near k = (0, 0.36, 1.36)", "band_gap_with_spin_orbit_eV": null}, "ground_state": {"method": "r²SCAN", "program": "our DFT code", "energy_above_hull_meV_per_atom": 0, "band_gap_eV": 0.6, "magnetic_order_without_4f_moments": "ferromagnetic", "kind_of_order_is_decided_in_this_method": false}, "notes_on_the_results": {"notes": ["Both edges belong to the majority spin.", "The remaining notes are on the crystal's structure and ground state.", "A distortion to a lower symmetry strains the crystal by up to 2.2% and shifts atoms by up to 0.02 Å, which is averaged out in the structure that is given."]}, "run_times": {"this_property": ["Our DFT code, HSE06 single point with band energies, 2 runs (6 atoms, 98 k-points, bands at 7 k-points, spin-polarised): 77 s to 2.1 min each on 16 vCPUs.", "Our DFT code, PBEsol+U single point, 2 runs (6 atoms, 32 k-points, spin-polarised): 7 to 10 s each on 4 vCPUs (Intel Xeon).", "Our DFT code, PBEsol+U search for the lowest filling of the orbitals (6 atoms, 32 k-points, spin-polarised, light settings): 19 s on 4 vCPUs (Intel Xeon).", "Together these used 57 vCPU-minutes."]}}